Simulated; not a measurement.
{"series": "Core levels of the products of the adsorption of the hydrides of group 15 on bare Rh(111)", "what_changes": "the element", "about": "These values are gathered from the members' own records, and the series may have further members that aren't given here. A pair of members is compared in the methods that have both. The methods disagree on it if two put it in opposite orders, each by more than any stated margin, and it's otherwise too close to tell if one is within that margin. Signs are counted likewise. A percentage is null where the mean size is within the margin. Agreement between methods doesn't show that they're right.", "quantities": [{"quantity": "shift of the named atom's line from the free molecule's, in eV", "methods_and_checks": ["Plane-wave PAW DFT in VASP 6.6.1, as the difference of total energies with and without a core hole, corrected on a surface for the hole's periodic images. Each functional takes the same structure, which r²SCAN+rVV10 in our DFT code relaxed, mostly from a learned potential's proposal. Each element's binding energies are tied to one measured line, so the functionals' agreement on their size shows little, and it's their changes between members that test them. The runs have a frozen core, and on our test molecules r²SCAN's 2p shifts of Al, Si, P and S were on average 6 to 7% larger than all-electron PySCF's, by up to 0.6 eV, and some metals' were off by as large a share or more. A small shift whose initial- and final-state parts nearly cancel can be off by a larger one. A member with unlike atoms of an element gives the sort that its note names. Unless the quantity names an element, that atom can be of another element from one member to the next, as the one that binds comes first. Outside metals each face has its own zero, its vacuum level, so a change of binding energy between faces includes that of their potentials, and spectra wouldn't show it as it stands. Members can differ in their site and coverage, and their own records have the known errors."], "members": [{"member": "PH3", "note": "2p3/2 of P in HP, bonded to H, and to 3 Rh of the surface; counted from free PH3's P bonded to 3 H; its sort is unchecked against measurements", "r²SCAN": -2.62, "RPBE": -2.73, "PBEsol": -2.34}, {"member": "AsH3", "note": "3d5/2 of As, bonded to 3 Rh of the surface; counted from free AsH3's As bonded to 3 H; its sort is unchecked against measurements", "r²SCAN": -3.35, "RPBE": -3.35, "PBEsol": -2.97}], "agreement": {"margin": 0.1, "all methods": {"on_each_member's_sign": {"agree": 2, "disagree": 0}, "on_each_pair's_order": {"agree": 1, "disagree": 0}}, "RPBE against r²SCAN": {"on_each_member's_sign": {"agree": 2, "disagree": 0}, "on_each_pair's_order": {"agree": 1, "disagree": 0}, "mean_difference": -0.055, "mean_absolute_difference_as_percent_of_the_mean_size": 1.8, "mean_absolute_difference_in_changes_between_members_as_percent_of_their_mean_size": 15.1}, "PBEsol against r²SCAN": {"on_each_member's_sign": {"agree": 2, "disagree": 0}, "on_each_pair's_order": {"agree": 1, "disagree": 0}, "mean_difference": 0.33, "mean_absolute_difference_as_percent_of_the_mean_size": 11.1, "mean_absolute_difference_in_changes_between_members_as_percent_of_their_mean_size": 13.7}}}, {"quantity": "shift from the substrate's own line, of a surface atom that the species has changed, in eV", "methods_and_checks": ["Plane-wave PAW DFT in VASP 6.6.1, as the difference of total energies with and without a core hole, corrected on a surface for the hole's periodic images. Each functional takes the same structure, which r²SCAN+rVV10 in our DFT code relaxed, mostly from a learned potential's proposal. Each element's binding energies are tied to one measured line, so the functionals' agreement on their size shows little, and it's their changes between members that test them. The runs have a frozen core, and on our test molecules r²SCAN's 2p shifts of Al, Si, P and S were on average 6 to 7% larger than all-electron PySCF's, by up to 0.6 eV, and some metals' were off by as large a share or more. A small shift whose initial- and final-state parts nearly cancel can be off by a larger one. A member with unlike atoms of an element gives the sort that its note names. Unless the quantity names an element, that atom can be of another element from one member to the next, as the one that binds comes first. Outside metals each face has its own zero, its vacuum level, so a change of binding energy between faces includes that of their potentials, and spectra wouldn't show it as it stands. Members can differ in their site and coverage, and their own records have the known errors."], "members": [{"member": "PH3", "note": "3d5/2 of surface Rh bonded to H and 9 Rh, and to P of the species; its sort is unchecked against measurements", "r²SCAN": -0.04, "RPBE": -0.07, "PBEsol": -0.11}, {"member": "AsH3", "note": "3d5/2 of surface Rh bonded to H and 9 Rh, and to As of the species; its sort is unchecked against measurements", "r²SCAN": -0.15, "RPBE": -0.17, "PBEsol": -0.2}], "agreement": {"margin": 0.1, "all methods": {"on_each_member's_sign": {"agree": 1, "disagree": 0, "too_close_to_tell": 1}, "on_each_pair's_order": {"agree": 0, "disagree": 0, "too_close_to_tell": 1}}, "RPBE against r²SCAN": {"on_each_member's_sign": {"agree": 1, "disagree": 0, "too_close_to_tell": 1}, "on_each_pair's_order": {"agree": 0, "disagree": 0, "too_close_to_tell": 1}, "mean_difference": -0.025, "mean_absolute_difference_as_percent_of_the_mean_size": null, "mean_absolute_difference_in_changes_between_members_as_percent_of_their_mean_size": 9.1}, "PBEsol against r²SCAN": {"on_each_member's_sign": {"agree": 1, "disagree": 0, "too_close_to_tell": 1}, "on_each_pair's_order": {"agree": 0, "disagree": 0, "too_close_to_tell": 1}, "mean_difference": -0.06, "mean_absolute_difference_as_percent_of_the_mean_size": null, "mean_absolute_difference_in_changes_between_members_as_percent_of_their_mean_size": 18.2}}}]}